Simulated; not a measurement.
{"formula": "Cs2YbIBrCl2", "space_group": "I4mm", "property": "refractive index and optical absorption", "method": {"name": "r²SCAN with spin–orbit coupling, by independent particles, with the shift that would give HSE06's gap without the coupling, and without excitons, local fields or phonons", "program": "dft", "known_error": "We have no test on compounds of ytterbium, and in our tests on 54 other crystals with direct gaps over 1.2 eV, it missed the refractive index measured below the gap by 3% on average."}, "notes": ["Each transition is smeared by 0.1 eV, which limits how well an onset is placed.", "HSE06 puts ytterbium's filled 4f levels too high, so a gap that starts from them is too narrow, and far too narrow with the coupling.", "The remaining notes are on the crystal's structure and ground state.", "r²SCAN binds trivalent Yb too weakly, by about 0.6 eV for each Yb atom beyond its usual error, and divalent YbCl₂ by 0.4, in our tests against measurement.", "r²SCAN puts ytterbium's filled 4f states too high, so the real gap may be much wider than r²SCAN's.", "With spin–orbit coupling a gap in r²SCAN+rVV10 is usually too narrow, so it needn't be nearer the real one than the gap without."], "caution": "Some of these results are doubtful; see the notes after them.", "structure": {"cell": {"a": 5.394, "c": 18.359}, "sites": [["Cs", "2a", 0, 0, 0], ["Cs", "2a", 0, 0, 0.2697], ["Yb", "2a", 0, 0, 0.6274], ["I", "2a", 0, 0, 0.7979], ["Br", "2a", 0, 0, 0.4723], ["Cl", "4b", 0, 0.5, 0.1315]], "relaxed_in": "r²SCAN+rVV10", "starting_structure": "a calculated one from the Open Quantum Materials Database"}, "values": {"refractive_index_at_long_wavelengths": 1.71, "electronic_permittivity": 2.93, "refractive_index_at_589_nm": 1.76, "refractive_index_at_589_nm_by_polarisation": {"across c": 1.76, "along c": 1.75}, "birefringence_at_long_wavelengths": 0.001, "birefringence_at_589_nm": 0.012, "abbe_number": null, "onset_of_direct_absorption_at_1_per_μm_eV": 2.76, "onset_above_band_gap_eV": 0.13, "onset_of_direct_absorption_at_10_per_μm_eV": 3.52, "direct_absorption_at_589_nm_per_μm": 0, "efficiency_of_an_ideal_solar_cell_0.5_μm_thick_by_direct_absorption_percent": 7.7}, "ground_state": {"method": "r²SCAN+rVV10", "program": "dft", "energy_above_hull_meV_per_atom": 3, "magnetic_order": "none"}, "notes_on_the_results": {"notes": ["The shift to HSE06's gap, of 1.99 eV, is probably set by d or f levels. It would then be false for the other transitions, and this spectrum far from the real one.", "Every transition is moved up by 1.99 eV, which without the coupling would make the least direct gap 3.15 eV, as in HSE06. The coupling narrows r²SCAN's least direct gap by 0.53 eV, to 0.63 eV, which the shift makes 2.62 eV. It narrows r²SCAN's band gap by 0.53 eV, and the same change turns the 3.15 eV in HSE06 into 2.62 eV.", "Some polarisation reaches 1 per μm at 2.74 eV, and at 3.09 eV all of them do, a spread of 0.36 eV. By axis, it is first reached at 2.74 eV across c and 3.09 eV along c.", "Up to 10 eV, the mean ε₂, smoothed by 0.1 eV, has peaks of 0.87 at 3.5 eV and 0.51 at 4.9 eV.", "The mean index rises by 0.0594 from 656 to 486 nm, for an Abbe number of 12.8, which doesn't count, since the crystal absorbs at or near those wavelengths.", "Sunlight (AM1.5G) offers 4.8 mA/cm² above the band gap of 2.62 eV, of which a film 500 nm thick on a mirror, with no reflection at its front, absorbs 3.6. With only the radiative loss of a perfect absorber with that gap, a film's efficiency would be 7.7%. That is as uncertain as the absorption near the edge.", "Without the coupling, by the same functional and shift, absorption would reach 1 per μm at 3.31 eV, which is 0.16 eV above its band gap of 3.15 eV; the spread between polarisations would be 0.31 eV; the index at 589 nm would be 1.73; the Abbe number would be 24.1; a film's efficiency would be 2.2%.", "The shift exceeds the unshifted direct gap with the coupling, so the strength of the absorption near the edge is uncertain. r²SCAN misplaces the f levels of Yb, so the transitions from or to them are unreliable.", "HSE06's own gap with the coupling is 2.52 eV, where this spectrum takes 2.62."]}, "run_times": {"this_property": ["r²SCAN single point, 2 runs (7 atoms): 9 s (36 k-points) and 16 s (147 k-points) on 4 vCPUs (Intel Xeon).", "r²SCAN single point with band energies, 2 runs (7 atoms, 36 k-points): 9 s (bands at 3 k-points) and 20 s (bands at 49 k-points) on 4 vCPUs (Intel Xeon).", "HSE06 single point with band energies (7 atoms, 75 k-points, bands at 4 k-points): 2.8 min on 16 vCPUs (Intel Xeon).", "r²SCAN+SOC single point with band energies (7 atoms, 36 k-points, with a search for the band edges over many further k-points): 37 s on 16 vCPUs (Intel Xeon).", "r²SCAN+SOC single point with independent-particle optics (7 atoms, 147 k-points, 9,408-point k-mesh for the optics, 102 empty bands): 48 min on 32 vCPUs (Intel Xeon).", "r²SCAN single point with independent-particle optics (7 atoms, 147 k-points, 9,408-point k-mesh for the optics, 91 bands): 2.9 min on 16 vCPUs (Intel Xeon).", "r²SCAN single point with independent-particle optics (7 atoms, 64 k-points, 91 bands, k·p interpolation between the k-points): 49 s on 4 vCPUs (Intel Xeon).", "Together these used 28 vCPU-hours."]}}